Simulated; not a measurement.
{"formula": "ZrAl3", "space_group": "I4/mmm", "property": "relaxed structure and ground state", "method": {"name": "r²SCAN", "program": "VASP 6.6.1", "in_general": "The crystal is relaxed with density functional theory in VASP, a plane-wave PAW code, using r²SCAN, a meta-GGA functional, with spin. DFT starts from a learned potential's guess (PET-MAD or PET-OMat) where that lies near the starting structure, and from the starting structure too where the guess goes far. A few collinear magnetic orders are tried wherever a moment survives, and the relaxation keeps the starting symmetry unless such an order lowers it. All this is at 0 K, for perfectly ordered crystals, without zero-point energy, spin–orbit coupling, a Hubbard U or long-range dispersion forces. VASP gives the energies, forces and stresses, and our own optimiser moves the atoms and the cell, with the stress corrected for the finite cutoff."}, "structure": {"cell": {"a": 3.999, "c": 17.212}, "sites": [["Zr", "4e", 0, 0, 0.1187], ["Al", "4c", 0, 0.5, 0], ["Al", "4d", 0, 0.5, 0.25], ["Al", "4e", 0, 0, 0.3745]], "relaxed_in": "r²SCAN", "starting_structure": "a measured one from the Crystallography Open Database", "before_relaxation": {"space_group": "I4/mmm", "cell": {"a": 3.999, "c": 17.283}, "sites": [["Zr", "4e", 0, 0, 0.1189], ["Al", "4c", 0, 0.5, 0], ["Al", "4d", 0, 0.5, 0.25], ["Al", "4e", 0, 0, 0.375]]}}, "values": {"volume_Å3_per_atom": 17.2, "density_g_per_cm3": 4.15, "formation_energy_eV_per_atom": -0.525, "cohesive_energy_eV_per_atom": 4.65, "band_gap_eV": 0.0, "magnetic_order": "none"}, "measured": ["Measured at an unlisted temperature: a = 3.999 Å and c = 17.283 Å (Ma et al., Acta Crystallographica B, 1992; COD 2100751). The relaxed volume is 0.4% smaller. In the measured cell, the relaxed fractional coordinates put every atom within 0.01 Å of its measured place."], "notes_on_the_results": {"notes": ["Relaxed ZrAl₃: space group I4/mmm, 8 atoms in the primitive cell, 17.20 Å³ per atom, 4.15 g/cm³", "Neighbours: Zr has 12 Al (4 at 2.83, 4 at 2.86 and 4 at 3.02 Å) [cuboctahedron]. Al1 has 8 Al (4 at 2.83 and 4 at 2.94 Å) and 4 Zr at 2.86 Å [cuboctahedron]. Al2 has 8 Al (4 at 2.83 and 4 at 2.93 Å) and 4 Zr at 3.02 Å [cuboctahedron]. Al3 has 4 Zr at 2.83 Å and 8 Al (4 at 2.93 and 4 at 2.94 Å) [cuboctahedron]. The shortest Zr–Zr distance is 4.00 Å.", "Formation energy: −0.525 eV per atom, from ω-Zr (space group P6/mmm, lower in r²SCAN than its usual form) and fcc Al (space group Fm-3m).", "Cohesive energy: 4.65 eV per atom, from free atoms. The elements' own are Zr 5.68, Al 3.60. These all leave out spin–orbit coupling, which usually lowers a free atom's energy more than a bound one's, and so would probably lower the crystal's cohesive energy by up to about 0.03 eV per atom.", "Magnetism: no moments survive from a start with parallel spins.", "Band gap (r²SCAN): none, so it is a metal. Its electrons could fill whole bands, but these overlap the next by at least 1.99 eV. The density of states at the Fermi level, averaged over about 0.1 eV, is 0.23 per eV per atom."]}, "run_times": {"this_calculation": ["VASP, r²SCAN single point, 2 runs (8 atoms): 65 s (75 k-points, spin-polarised, light settings) and 3.0 min (400 k-points) on 4 vCPUs.", "The learned potential PET-OMat, finite-difference Hessian to precondition DFT's relaxation, 2 runs (8 atoms): 12 s each on 4 vCPUs (Intel Xeon).", "VASP, r²SCAN relaxation (8 atoms, 144 k-points, 2 steps): 2.4 min on 4 vCPUs (AMD EPYC).", "VASP, r²SCAN relaxation (8 atoms, 400 k-points, 2 steps): 81 s on 16 vCPUs (AMD EPYC).", "VASP, r²SCAN single point with band energies (8 atoms, 400 k-points, bands at 87 k-points): 5.2 min on 4 vCPUs (Intel Xeon).", "Together these used 70 vCPU-minutes."]}}